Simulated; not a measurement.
{"formula": "SrLaCu3", "space_group": "Cmcm", "property": "relaxed structure and formation energy", "method": {"name": "r²SCAN", "program": "dft", "known_error": "On layered and molecular crystals in our tests, it missed measured formation enthalpies by 0.09 eV per atom on average, and without dispersion forces made volumes 4% too large. Its competing phases and elements may have used any of our builds. Put on one zero, their energies agreed within 0.13 meV per atom in nine of ten, but about one magnetic run in fifty ended in another state."}, "notes": ["The hull is built from a list of measured and predicted phases of these elements, in the same method. Most of those were relaxed by a learned potential and then loosely by DFT, which in a few left the potential's cell as it was.", "In our tests the cohesive energies of 22 transition metals missed by 0.4 eV per atom on average, and a compound carries its elements' errors in proportion.", "The states at the Fermi level are averaged over about 0.1 eV.", "A label such as Cu1 counts that element's sites, in the structure's order.", "The formation energy is relative to fcc Sr (ferromagnetic in r²SCAN, unlike the real metal; the moments lower that metal by about 8 meV per Sr atom), double hcp La and fcc Cu.", "Our list of phases has no other structure of this formula, so none was compared."], "caution": "Some of these results are doubtful; see the notes after them.", "values": {"formation_energy_eV_per_atom": -0.113, "energy_above_hull_meV_per_atom": 34, "cohesive_energy_eV_per_atom": 3.59, "band_gap_eV": 0.0, "states_at_fermi_level_per_eV_per_atom": 0.68, "unenhanced_sommerfeld_coefficient_mJ_per_K2_per_mol_of_atoms": 1.6, "density_g_per_cm3": 5.72, "volume_Å3_per_atom": 24.22, "magnetic_order": "none", "dimensions_of_bonding": 2, "is_polar": false, "nearest_neighbours_Å": {"Cu–Cu": 2.45, "La–Cu": 3.14, "Sr–Cu": 3.14}, "neighbours": {"Sr": "6 Cu (2 at 3.14 and 4 at 3.19 Å) and 2 Sr at 4.02 Å", "La": "12 Cu at 3.14 to 3.19 Å and 2 La at 4.02 Å", "Cu1": "2 Cu at 2.45 Å (122° apart), 2 La at 3.14 Å and 4 Sr at 3.19 Å", "Cu2": "3 Cu (1 at 2.45 and 2 at 2.46 Å) and 6 La (2 at 3.15 and 4 at 3.18 Å)", "Cu3": "3 Cu at 2.45 Å, 2 Sr at 3.14 Å and 4 La at 3.19 Å"}, "lowest_mixture_of_other_formulas": [{"formula": "LaCu2", "space_group": "P6/mmm", "share_of_atoms": 0.6, "formation_energy_eV_per_atom": -0.195, "structure_is_from": "the Materials Project"}, {"formula": "SrCu", "space_group": "P6_3/mmc", "share_of_atoms": 0.4, "formation_energy_eV_per_atom": -0.076, "structure_is_from": "the Materials Project"}], "energy_above_that_mixture_meV_per_atom": 34}, "structure": {"cell": {"a": 4.023, "b": 28.076, "c": 4.288}, "sites": [["Sr", "4c", 0, 0.1948, 0.25], ["La", "4c", 0, 0.935, 0.25], ["Cu", "4c", 0, 0.349, 0.25], ["Cu", "4c", 0, 0.5216, 0.25], ["Cu", "4c", 0, 0.6089, 0.25]], "relaxed_in": "r²SCAN", "before_relaxation": {"source": "a calculated one from the Alexandria database", "space_group": "Cmcm", "cell": {"a": 4.049, "b": 27.472, "c": 4.352}, "sites": [["Sr", "4c", 0, 0.1977, 0.25], ["La", "4c", 0, 0.9337, 0.25], ["Cu", "4c", 0, 0.3442, 0.25], ["Cu", "4c", 0, 0.5216, 0.25], ["Cu", "4c", 0, 0.6109, 0.25]]}}, "notes_on_the_results": {"notes": ["DFT reaches this structure both by itself and after a learned potential has taken the relaxation's first steps. No distortion of lower symmetry was looked for, except any that an order of spins or orbitals brings, so the crystal may be unstable against one.", "The strongest bonds, judged by their lengths, form layers, and the shortest contact between those is Sr–Sr at 4.27 Å.", "The relaxed crystal is itself among the listed phases, one from Alexandria.", "No lower state came from starting with parallel or opposed spins.", "The Sr–Sr contact of 4.27 Å isn't counted as a bond, but is at most 5% longer than the bonds in Sr metal, so the crystal's bonding may well be three-dimensional after all."]}, "run_times": {"relaxation_and_ground_state": ["The learned potential PET-MAD, first guess at the structure, which DFT may not use (10 atoms): 12 s on 4 vCPUs (AMD EPYC).", "r²SCAN single point, 10 runs (10 atoms): from 12 s (140 k-points, light settings) to 42 s (140 k-points, spin-polarised, light settings) on 4 vCPUs (AMD EPYC), summing to 3.6 min.", "r²SCAN single point, 5 runs: from 11 s (10 atoms, 480 k-points) to 38 s (20 atoms, 100 k-points, spin-polarised, light settings) on 16 vCPUs (AMD EPYC), summing to 2.0 min.", "r²SCAN relaxation, 2 runs (10 atoms): 13 s (200 k-points, 5 steps) and 18 s (480 k-points, 4 steps) on 16 vCPUs (AMD EPYC).", "r²SCAN relaxation (10 atoms, 80 k-points, 5 steps): 22 s on 4 vCPUs (AMD EPYC).", "r²SCAN single point with band energies (10 atoms, 200 k-points, bands at 179 k-points): 18 s on 16 vCPUs (AMD EPYC).", "Together these used 61 vCPU-minutes."]}}